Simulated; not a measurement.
{"formula": "Ca5Ge2N6", "space_group": "C2/c", "property": "Bader charges", "method": {"name": "r²SCAN, with Bader's analysis of the density", "program": "our DFT code", "known_error": "In our tests on over 100 crystals, our DFT code's and VASP's mean charges of an element differed by 0.01 e in the median, and by about 0.3 e at most, in perchlorates, where our DFT code's match a calculation with all the electrons."}, "notes": ["Sites are numbered by element in the order of the structure's list, and are given only where an element's atoms differ by 0.05 e or more.", "A Bader charge is not an oxidation state: in a salt it's usually smaller, and in an alloy it also counts how the atoms share the space.", "Our own script averages the atoms' charges, and gives any maximum of the density on a bond between two like atoms of a non-metal or metalloid to those atoms.", "The remaining notes are on the crystal's structure and ground state.", "The gap in r²SCAN is typically 20 to 30% too narrow, by our tests."], "structure": {"cell": {"a": 10.171, "b": 6.001, "c": 12.987, "beta": 99.45}, "sites": [["Ca", "4e", 0, 0.1219, 0.25], ["Ca", "8f", 0.0753, 0.2466, 0.0055], ["Ca", "8f", 0.1513, 0.4084, 0.7157], ["Ge", "8f", 0.2199, 0.3731, 0.4201], ["N", "8f", 0.0495, 0.4587, 0.3707], ["N", "8f", 0.1522, 0.0286, 0.6553], ["N", "8f", 0.2284, 0.0482, 0.4363]], "relaxed_in": "r²SCAN", "starting_structure": "a calculated one from the Materials Project"}, "values": {"mean_charges_e": {"Ca": 1.48, "Ge": 1.83, "N": -1.84}, "charges_of_unlike_sites_e": {"Ca1": 1.48, "Ca2": 1.51, "Ca3": 1.45, "N1": -1.86, "N2": -1.88, "N3": -1.79}, "mean_basin_volumes_Å3": {"Ca": 13.1, "Ge": 9.4, "N": 18.5}}, "ground_state": {"method": "r²SCAN", "program": "our DFT code", "energy_above_hull_meV_per_atom": 14, "magnetic_order": "none"}, "notes_on_the_results": {"notes": ["The remaining notes are on the crystal's structure and ground state.", "The crystal lies 14 meV per atom above another structure of this formula, one built by analogy with a form of Ca₅Si₂N₆, in space group C2/m."]}, "run_times": {"this_property": ["Our DFT code, r²SCAN single point with Bader charges (26 atoms, 120 k-points): 20 s on 16 vCPUs (AMD EPYC)."]}}